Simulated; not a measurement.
{"formula": "Ba2Pd4Sn3", "space_group": "Cmce", "property": "optical response and colour of a metal", "method": {"name": "r²SCAN", "program": "dft", "known_error": "In our tests on 21 metals, its reflectance near 633 nm missed the measured one by 4 percentage points in the median, but by 19 to 28 in copper, TiN and AuAl₂, and in an earlier test by 38 in VN."}, "notes": ["The spectrum is that of independent particles, without local fields or spin–orbit coupling. The free electrons' damping isn't calculated, but taken as 0.1 eV. The transitions between bands are smeared by 0.1 eV, and their lifetimes, which would smooth peaks and dips, are left out.", "A reflectance is a flat surface's at normal incidence, and the colour is that of its mirror reflection in daylight. They and ε are means over polarisations. The film is free-standing and has that mean ε, and the sunlight is AM1.5G. The sphere is far smaller than the wavelength, and a value for a range is a mean over photon energy.", "The lowest plasmon is taken as the first energy at which ε₁ rises through zero with an ε₂ under 2, or under 5 if that zero is sharp. The strongest peak of energy loss can lie far higher. Over 8 eV ε₁ often grazes zero, so the plasmon can be many eV wide, and another zero could have counted. Its energy hasn't been tested against measurement."], "values": {"unscreened_plasma_energy_of_free_electrons_eV": 3.13, "least_unscreened_plasma_energy_over_polarisations_eV": 2.69, "polarisation_of_plasmon_and_onset": "along c", "lowest_plasmon_eV": 12.06, "interband_onset_eV": null, "reflectance_percent": {"450 nm": 41, "550 nm": 43, "633 nm": 53, "650 nm": 54}, "permittivity_at_633_nm": {"ε1": -4.2, "ε2": 11}, "interband_ε2": {"0.5 eV": 88, "0.75 eV": 48, "1 eV": 28, "1.25 eV": 21, "1.5 eV": 16, "2 eV": 11, "3 eV": 9.1, "5 eV": 6.7}, "plasmonic_quality_−ε1/ε2_at_633_nm": 0.37, "colour_CIELAB": {"L*": 73, "a*": 6, "b*": 5, "C*": 8}, "sunlight_absorbed_by_an_opaque_piece_percent": 42, "daylight_through_a_10_nm_film_percent": 41, "width_of_hyperbolic_range_eV": 0.0, "absorption_of_a_small_sphere_in_water_um2_per_um3": {"400 to 700 nm": 24, "700 to 1350 nm": 7.2}, "mean_interband_ε2_from_800_to_2500_nm": 36}, "structure": {"cell": {"a": 6.581, "b": 16.892, "c": 7.559}, "sites": [["Ba", "8f", 0, 0.1012, 0.42], ["Pd", "8e", 0.25, 0.4268, 0.25], ["Pd", "8f", 0, 0.1729, 0.0067], ["Sn", "4a", 0, 0, 0], ["Sn", "8e", 0.25, 0.264, 0.25]], "relaxed_in": "r²SCAN", "starting_structure": "a calculated one from the Alexandria database"}, "ground_state": {"method": "r²SCAN", "program": "dft", "energy_above_hull_meV_per_atom": 87, "magnetic_order": "none"}, "notes_on_the_results": {"notes": ["The free electrons' plasma energy is 3.13 eV (3.3 along a, 2.7 along b and 3.3 along c). The plasmon is given for light polarised along c, where the crystal conducts best. That polarisation's ε₁ first rises through zero at 2.53 eV, but with an ε₂ of 9.7 that is too damped to count as a plasmon. The lowest zero that is sharp, or has little loss, is the plasmon at 12.06 eV.", "For light polarised along c, the ε₂ of the transitions between bands is already over 1 at 0.3 eV, the lowest energy that is looked at, so no onset is given. A clear window, in which it stays under 1 just above the plasmon, is looked for only where the plasmon lies under 5 eV.", "At 633 nm, depending on the polarisation, it reflects 54% along a, 51% along b and 55% along c, a contrast of 4 points.", "The absorption of a small sphere of it in water has no strong, clear peak between 0.5 and 5 eV, but rises to 69 μm² per μm³ by 5 eV. The sphere's plasmon needs ε₁ near −3.5 and a small ε₂.", "From 3.63 eV to 4.63 eV, ε₁ is negative for one polarisation and positive for another, and that is the widest of several such stretches. But to count as hyperbolic it has to be larger in size than ε₂ in both, and no such range is 0.05 eV wide. Within that stretch it comes nearest at 3.80 eV, where ε is −0.25 + 7.5i along a, 1.8 + 7.6i along b and −0.46 + 8.0i along c."]}, "run_times": {"this_property": ["r²SCAN single point with independent-particle optics (18 atoms, 160 k-points, 80-point k-mesh for the optics, 313 bands, k·p interpolation between the k-points): 43 s on 16 vCPUs (AMD EPYC)."]}}